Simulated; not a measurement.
{"formula": "Ca10(O2)(PO4)6", "space_group": "P-3", "property": "band gap under pressure", "method": {"name": "r²SCAN, from cells of slightly less and more volume with the shape and atoms relaxed, at 0 K", "program": "dft", "known_error": "In our tests of r²SCAN on nine mostly stiff crystals without moments, the gap's dE/d ln V was on average 1.0 eV from the measured one and its dE/dP 7 meV per GPa, though a soft crystal's error per GPa can be many times that."}, "notes": ["The remaining notes are on the crystal's structure and ground state.", "The gap in r²SCAN is typically 20 to 30% too narrow, by our tests."], "structure": {"cell": {"a": 9.35, "c": 6.839}, "sites": [["Ca", "2d", "1/3", "2/3", 0.0133], ["Ca", "2d", "1/3", "2/3", 0.5172], ["Ca", "6g", -0.0078, 0.2396, 0.2414], ["P", "6g", 0.0283, 0.6316, 0.2538], ["O", "2c", 0, 0, 0.1105], ["O", "6g", 0.0704, 0.7596, 0.4173], ["O", "6g", 0.0982, 0.7286, 0.0622], ["O", "6g", 0.1177, 0.5323, 0.287], ["O", "6g", 0.1596, 0.4832, 0.7569]], "relaxed_in": "r²SCAN", "starting_structure": "a guess, made by putting other elements into another crystal's structure, and relaxing or resizing it with learned potentials"}, "values": {"gap_slope_with_pressure_meV_per_GPa": 32.7, "gap_slope_with_log_volume_eV": -3.09, "least_direct_gap_slope_with_log_volume_eV": -3.16, "hydrostatic_bulk_modulus_GPa": 94.5}, "ground_state": {"method": "r²SCAN", "program": "dft", "energy_above_hull_meV_per_atom": 0, "band_gap_eV": 3.62, "magnetic_order": "none"}, "notes_on_the_results": {"notes": ["With 2% less and more volume (steps of 0.02 in ln V), and the shape and atoms relaxed, the pressure changes by +2.00 and −1.78 GPa, which is a bulk modulus of 94.5 GPa. Each 1% of volume changes a by 0.40% and c by 0.21%.", "The r²SCAN gap changes by +60 meV when squeezed and by −64 meV when stretched, so dE/d ln V is −3.09 eV and dE/dP is 32.7 meV per GPa.", "The least direct gap changes by +61 meV when squeezed and by −66 meV when stretched, so its dE/d ln V is −3.16 eV and its dE/dP is 33.5 meV per GPa."]}, "run_times": {"this_property": ["r²SCAN relaxation in a fixed cell, 7 runs (42 atoms, 96 k-points): from 13 s (1 step) to 36 s (5 steps) on 16 vCPUs (AMD EPYC), summing to 3.2 min.", "r²SCAN single point with band energies, 3 runs (42 atoms, 24 k-points): from 12 s (bands at 14 k-points) to 18 s (bands at 26 k-points) on 16 vCPUs (AMD EPYC), summing to 46 s.", "Together these used 63 vCPU-minutes."]}}